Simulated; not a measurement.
{"formula": "Ca4PdN2", "space_group": "Cmcm", "property": "point defect", "of": {"defect": "Si on N's site"}, "method": {"name": "r²SCAN supercell at one k-point, searched from several starting structures in PBEsol, relaxed in VASP, given its energies by single points in our DFT code, corrected for its size, and set against HSE06's band edges", "program": "VASP 6.6.1 for the supercells' structures, with our DFT code for their energies, our DFT code for the band edges and the permittivity, and pydefect 0.10.1 for the correction", "known_error": "Twenty-four acceptors' levels were 0.26 eV from measured ones on average, and mostly too deep; formation energies were 0.5 eV off for Schottky and Frenkel pairs, nearly all in halides, and a like calculation of neutral oxygen vacancies was 0.8 eV off. All those tests but the oxygen vacancies' had VASP's energies for the supercells, and not our DFT code's. The cells weren't relaxed again in our DFT code, which would usually change the energies only slightly."}, "notes": ["Charges from +3 to −1 were calculated, in a supercell of 70 atoms whose images lie 11.0 Å apart. There, at one mean-value k-point, away from Γ, VASP relaxed 19 defect structures with PBEsol, and then, with r²SCAN, the best at each charge that the defect held. A relaxation stops, often at its first step in the second functional, once it is predicted to gain under 4 meV more in the first or 8 meV in the second, and that gain is counted. One that runs out of steps may have up to 50 meV left. The size correction (after Kumagai and Oba) uses a static permittivity of 20 to 34 by axis."], "caution": "Some of these results are doubtful; see the notes after them.", "structure": {"cell": {"a": 3.675, "b": 12.082, "c": 12.311}, "sites": [["Ca", "4a", 0, 0, 0], ["Ca", "4c", 0, 0.4398, 0.25], ["Ca", "8f", 0, 0.2617, 0.5999], ["Pd", "4c", 0, 0.1223, 0.25], ["N", "8f", 0, 0.3637, 0.0697]], "relaxed_in": "r²SCAN", "starting_structure": "a calculated one from the Alexandria database"}, "values": {"host_band_gap_eV": 0.76, "stable_charges": null, "transition_levels": [{"charges": "+2/+1", "above_valence_band_eV": null, "below_conduction_band_eV": null}, {"charges": "+1/0", "above_valence_band_eV": null, "below_conduction_band_eV": null}, {"charges": "0/-1", "above_valence_band_eV": null, "below_conduction_band_eV": null}], "formation_energy_with_fermi_level_at_valence_band_top_eV": {"+3": 3.02, "+2": 2.88, "+1": null, "0": null, "-1": 4.39}, "formation_energy_with_fermi_level_in_mid_gap_eV": null, "growth_for_these_energies": {"favours_the_defect": "most", "chemical_potentials_from_elements_at_0_K_eV": {"Si": -3.2, "N": -1.45}, "in_equilibrium_with": ["the phases into which the crystal would decompose, in its place", "solid Ca₂N from the Materials Project", "solid Ca₃N₂ from the Materials Project", "solid Ca₇SiN₆ from the Materials Project"]}, "unpaired_electrons": {"+2": 1, "-1": 0}}, "ground_state": {"method": "r²SCAN", "program": "our DFT code", "energy_above_hull_meV_per_atom": 66, "magnetic_order": "none"}, "notes_on_the_results": {"notes": ["Aligned by the mean electrostatic potential, HSE06's valence-band top lies 0.01 eV below r²SCAN's, and its conduction-band bottom 0.02 eV above r²SCAN's, whose gap is 0.73 eV with the supercell's settings. Unless it is said below, a deep level stays put while those edges move, so its depth changes by that edge's shift.", "The formation energies and levels are from single points in our DFT code with r²SCAN, at the same k-point, on the structures that VASP relaxed: the perfect cell's and the defect's at charges of +3, +2, +1, 0 and −1. The elements' energies are our DFT code's too, as the chemical potentials are. The structures, the spins and the orbitals that decide which states count are VASP's. So are r²SCAN's own gap and band edges above.", "The level (+1/0) isn't given: a further electron may well be held like the one before it, but this method can't show how deeply. The charge of −1 may not be stable at all, since the state at a charge of 0 may lie lower. At a charge of +2 the electron has a wide orbital made of the band's own states, so that electron's energy is counted from the conduction-band bottom, and moves with it from r²SCAN to HSE06.", "At a charge of −1, it has 1 Pd at 2.56 Å and 4 Ca at 2.69 to 3.00 Å, where N had 6 Ca at 2.40 to 2.61 Å (of which 2 Ca are now 3.20 Å away), and lies 0.8 Å off the site, and one Ca atom has moved 0.8 Å away from the defect's site. At a charge of +2, with one unpaired electron and 58% of the atoms' spin on one Si, two N and two Pd, it has 1 N at 1.71 Å, where N had 6 Ca at 2.40 to 2.61 Å (of which 6 Ca are now 2.92 to 5.30 Å away), and lies 2.7 Å off the site, and one Ca atom has moved 2.2 Å away from the defect's site.", "At a charge of +3 it or the atoms near it can rearrange, but the best such structure that was found misses being stable by 0.14 eV where it comes nearest: it has 1 N at 1.72 Å, where N had 6 Ca at 2.40 to 2.61 Å (of which 6 Ca are now 2.90 to 4.45 Å away), and lies 1.8 Å off the site, and one Ca atom has moved 1.9 Å away from the defect's site.", "These energies put the crystal 66 meV per atom above its competing phases of other formulas, so it is taken as level with them, which narrows the chemical potentials' range or fixes them.", "This method has missed carriers that trap themselves on low-spin Co in its oxides, so it may miss one on Pd here, and a level near a band edge may in truth be deeper. Not every starting structure settled in the search for a distortion that traps an electron at a charge of +3, so a lower state at a charge of +2 may have been missed.", "These further numbers aren't settled. A state at a charge of 0 isn't counted, since a carrier might trap itself more deeply. If it is counted, then by r²SCAN's own states, at +3, +2, +1, 0 and −1, the metastable (+1/0) lies 0.07 eV above the valence-band top, (+2/0) lies 0.33 eV below the conduction-band bottom, (0/−1) lies 0.11 eV below the conduction-band bottom and (+2/+1) lies 0.03 eV inside the conduction band. A carrier in a wide orbital is counted from its band edge there, and moves with it from r²SCAN to HSE06. The energy of so spread an electron depends on the cell. At its one k-point, the perfect crystal's lowest empty level lies 0.20 eV above the conduction-band bottom.", "There is only a bound on the energy at a charge of +1 and 0, so the levels on either side aren't settled, and nor is the energy in mid-gap.", "These numbers aren't settled, and are only for information. The charges that came out stable are +2 and −1. With the Fermi level at the valence-band top, the formation energy came out at 3.58 eV or less at a charge of +1 and 4.33 eV or less at 0. A bound isn't a run's energy, but that of the next charge with a weakly bound carrier added. Counted from the valence-band top, the runs put the level (+2/−1) at 0.50 eV. In mid-gap the formation energy came out at 3.64 eV.", "N₂ is taken as no richer than at 1000 K and 1 bar, and all else is at 0 K. No growth is in equilibrium with so unstable a crystal. Its own atoms' chemical potentials are on average 0.07 eV higher than those that are used, and one element's may be many times that, which would shift the formation energies, but not the levels.", "At a charge of +2 it has moved so far that it is really an interstitial beside a vacancy. Only the nearest neighbours are listed, so longer bonds may be left out.", "The remaining notes are on the crystal's structure and ground state.", "At its size, the gap in r²SCAN is typically 20 to 40% too narrow, by our tests, and can be under half the real one."]}, "run_times": {"this_property": ["Our DFT code, r²SCAN single point (14 atoms, 40 k-points): 12 s on 4 vCPUs (Intel Xeon).", "Our DFT code, HSE06 single point with band energies (14 atoms, 96 k-points, bands at 3 k-points): 3.8 min on 16 vCPUs (AMD EPYC).", "Our DFT code, HSE06 single point (14 atoms, 96 k-points): 2.5 min on 16 vCPUs (Intel Xeon).", "Our DFT code, r²SCAN single point with band energies (14 atoms, 96 k-points, bands at 4 k-points): 19 s on 4 vCPUs (Intel Xeon).", "Our DFT code, r²SCAN DFPT Γ-point phonons, permittivity and Born charges with their ground state (14 atoms, 80 k-points, 270-point k-mesh for the density and further k-points of its own for the field's response): 3.0 min on 16 vCPUs (Intel Xeon).", "pydefect, finite-size charge corrections, 22 runs: 2 to 4 s each on 4 vCPUs (AMD EPYC), summing to 55 s.", "Our DFT code, r²SCAN single point, 6 runs (70 atoms, 1 k-point): from 34 s to 3.3 min (spin-polarised, charged cell) on 4 vCPUs (Intel Xeon), summing to 8.2 min.", "Its runs, timed or not, include those on the perfect crystal, and any on an element, but not those behind its hull of competing phases."]}}